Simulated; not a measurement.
{"formula": "BaAuIn4", "space_group": "Cmcm", "property": "Bader charges", "method": {"name": "r²SCAN, with Bader's analysis of the density", "program": "our DFT code", "known_error": "In our tests on over 100 crystals, our DFT code's and VASP's mean charges of an element differed by 0.01 e in the median, and by about 0.3 e at most, in perchlorates, where our DFT code's match a calculation with all the electrons."}, "notes": ["Sites are numbered by element in the order of the structure's list, and are given only where an element's atoms differ by 0.05 e or more.", "A Bader charge is not an oxidation state: in a salt it's usually smaller, and in an alloy it also counts how the atoms share the space.", "Our own script averages the atoms' charges, and gives any maximum of the density on a bond between two like atoms of a non-metal or metalloid to those atoms.", "Electrons between the atoms, as in an electride, count as an atom's unless the density has a maximum there.", "The values leave out spin–orbit coupling."], "structure": {"cell": {"a": 4.766, "b": 17.709, "c": 7.655}, "sites": [["Ba", "4c", 0, 0.3774, 0.25], ["Au", "4c", 0, 0.7241, 0.25], ["In", "4a", 0, 0, 0], ["In", "4c", 0, 0.5676, 0.25], ["In", "8f", 0, 0.1821, 0.0525]], "relaxed_in": "r²SCAN", "starting_structure": "a calculated one from the Alexandria database"}, "values": {"mean_charges_e": {"Ba": 1.19, "Au": -1.17, "In": 0.0}, "charges_of_unlike_sites_e": {"In1": -0.28, "In2": -0.05, "In3": 0.15}, "mean_basin_volumes_Å3": {"Ba": 27.2, "Au": 27.1, "In": 26.8}}, "ground_state": {"method": "r²SCAN", "program": "our DFT code", "energy_above_hull_meV_per_atom": 45, "magnetic_order": "none"}, "run_times": {"this_property": ["Our DFT code, r²SCAN single point with Bader charges (12 atoms, 320 k-points): 15 s on 16 vCPUs (AMD EPYC)."]}}